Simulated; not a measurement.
{"formula": "LiNbO2", "space_group": "R3m", "property": "self-trapping of a carrier as a small polaron", "of": {"carrier": "hole"}, "method": {"name": "r²SCAN supercell at one k-point, searched from several distortions in PBEsol, with the carrier's self-interaction avoided by taking its energy from an orbital of the distorted, neutral cell and its forces from a run with a twentieth of it", "program": "VASP 6.6.1, with our DFT code for the permittivities", "known_error": "In 34 cases in oxides and halides, of which only three were free holes, it agreed with measurement on whether a carrier traps itself."}, "notes": ["A starting distortion around a single atom was calculated for Nb and O, and for no other element.", "The remaining notes are on the crystal's structure and ground state.", "The gap in r²SCAN is typically 20 to 30% too narrow, by our tests."], "structure": {"cell": {"a": 2.896, "c": 15.904}, "sites": [["Li", "3a", 0, 0, 0], ["Nb", "3a", 0, 0, 0.1717], ["O", "3a", 0, 0, 0.4216], ["O", "3a", 0, 0, 0.5889]], "relaxed_in": "r²SCAN", "starting_structure": "a calculated one from the Alexandria database"}, "values": {"trapping_energy_eV": 0.0}, "ground_state": {"method": "r²SCAN", "program": "our DFT code", "energy_above_hull_meV_per_atom": 26, "magnetic_order": "none"}, "notes_on_the_results": {"notes": ["The supercell has 80 atoms, and its images lie 9.9 Å apart. In that cell, at one mean-value k-point, away from Γ, VASP relaxed six starting distortions with PBEsol, in which none bound the hole, and then the likeliest of them with r²SCAN. In r²SCAN, at that k-point, the undistorted cell's highest filled orbital is 72% on Nb and 28% on O, counting only what lies within spheres about the atoms.", "No self-trapped hole was found. From the likeliest starting structure it spread too far to count as localised in both functionals, even when the forces that it exerts on the atoms were artificially increased. So the trapping energy is given as 0. A large polaron, wider than the cell, isn't ruled out.", "The remaining notes are on the crystal's structure and ground state.", "The crystal lies 26 meV per atom above another structure of this formula, a measured one (COD 1008671) in space group P6_3/mmc."]}, "run_times": {"this_property": ["Our DFT code, r²SCAN single point (4 atoms, 256 k-points): 6 s on 4 vCPUs (AMD EPYC).", "Our DFT code, r²SCAN DFPT Γ-point phonons, permittivity and Born charges with their ground state (4 atoms, 400 k-points, further k-points of its own for the field's response): 21 s on 4 vCPUs (AMD EPYC).", "pydefect, finite-size charge corrections: 3 s on 4 vCPUs (AMD EPYC)."]}}